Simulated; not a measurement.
{"formula": "La3Rh6Sb2", "space_group": "Im-3m", "property": "relaxed structure and formation energy", "method": {"name": "r²SCAN", "program": "dft", "known_error": "On alloys and other crystals with few anions or none in our tests, it missed measured formation enthalpies by 0.05 eV per atom and volumes by 1.5% on average. Its competing phases and elements may have used any of our builds. Put on one zero, their energies agreed within 0.13 meV per atom in nine of ten, but about one magnetic run in fifty ended in another state."}, "notes": ["A learned potential took the relaxation's first steps, and DFT finished it. No distortion of lower symmetry was looked for, except any that an order of spins or orbitals brings, so the crystal may be unstable against one.", "The values with spin–orbit coupling rest on a further run, with no atom moved and the spins started along c. All the others leave it out.", "The hull is built from a list of measured and predicted phases of these elements, in the same method. Most of those were relaxed by a learned potential and then loosely by DFT, which in a few left the potential's cell as it was.", "In our tests the cohesive energies of 22 transition metals missed by 0.4 eV per atom on average, and a compound carries its elements' errors in proportion.", "The states at the Fermi level are averaged over about 0.1 eV.", "The formation energy is relative to double hcp La, fcc Rh and rhombohedral Sb.", "Our list of phases has no other structure of this formula, so none was compared.", "r²SCAN can give a metal moments that are too large, or that the real one lacks, and can choose the wrong order."], "caution": "Some of these results are doubtful; see the notes after them.", "values": {"formation_energy_eV_per_atom": -0.807, "energy_above_hull_meV_per_atom": 24, "cohesive_energy_eV_per_atom": 5.31, "band_gap_eV": 0.0, "states_at_fermi_level_per_eV_per_atom": 0.5, "unenhanced_sommerfeld_coefficient_mJ_per_K2_per_mol_of_atoms": 1.18, "density_g_per_cm3": 9.54, "volume_Å3_per_atom": 20.22, "magnetic_order": "ferromagnetic", "kind_of_order_is_decided_in_this_method": false, "net_moment_μB_per_formula_unit": 0.47, "formation_energy_with_spin_orbit_eV_per_atom": -0.804, "band_gap_with_spin_orbit_eV": 0.0, "states_at_fermi_level_with_spin_orbit_per_eV_per_atom": 0.45, "dimensions_of_bonding": 3, "is_polar": false, "nearest_neighbours_Å": {"Rh–Sb": 2.76, "La–Rh": 2.87}, "neighbours": {"La": "8 Rh (4 at 2.87 and 4 at 3.42 Å), 4 Sb at 3.42 Å and 5 La (4 at 3.95 and 1 at 4.04 Å)", "Rh": "2 Sb at 2.76 Å, 6 Rh (4 at 2.80 and 2 at 2.88 Å) and 4 La (2 at 2.87 and 2 at 3.42 Å)", "Sb": "6 Rh at 2.76 Å and 6 La at 3.42 Å [icosahedron]"}, "lowest_mixture_of_other_formulas": [{"formula": "LaRh2", "space_group": "Fd-3m", "share_of_atoms": 0.455, "formation_energy_eV_per_atom": -0.731, "structure_is_from": "the Materials Project"}, {"formula": "LaRh3Sb2", "space_group": "C2/m", "share_of_atoms": 0.364, "formation_energy_eV_per_atom": -0.821, "structure_is_from": "Alexandria"}, {"formula": "LaRhSb", "space_group": "Pnma", "share_of_atoms": 0.182, "formation_energy_eV_per_atom": -1.1, "structure_is_from": "the Materials Project"}], "energy_above_that_mixture_meV_per_atom": 24}, "structure": {"cell": {"a": 9.618}, "sites": [["La", "12e", 0.2901, 0, 0], ["Rh", "24h", 0, 0.3501, 0.3501], ["Sb", "8c", 0.25, 0.25, 0.25]], "relaxed_in": "r²SCAN", "before_relaxation": {"source": "a calculated one from the Alexandria database", "space_group": "Im-3m", "cell": {"a": 9.662}, "sites": [["La", "12e", 0.2882, 0, 0], ["Rh", "24h", 0, 0.3501, 0.3501], ["Sb", "8c", 0.25, 0.25, 0.25]]}}, "notes_on_the_results": {"notes": ["The relaxed crystal is itself among the listed phases, one from Alexandria.", "The magnetic order is undecided, since a rougher run with opposed spins, which are slight within the atomic spheres, ended near or below parallel spins and wasn't followed up."]}, "run_times": {"relaxation_and_ground_state": ["The learned potential PET-MAD, first guess at the structure, which DFT may not use (22 atoms): 11 s on 4 vCPUs (Intel Xeon).", "r²SCAN single point, 4 runs (22 atoms): from 18 s (5×5×5 k-mesh, light settings) to 48 s (6×6×6 k-mesh) on 4 vCPUs (Intel Xeon), summing to 2.0 min.", "r²SCAN single point, 10 runs (spin-polarised): from 9 s to 2.0 min (both of those: 22 atoms, 5×5×5 k-mesh, light settings) on 16 vCPUs (Intel Xeon), summing to 6.5 min.", "r²SCAN relaxation, 2 runs (22 atoms, 5×5×5 k-mesh): 17 s (4 steps) and 44 s (spin-polarised, 6 steps) on 16 vCPUs (Intel Xeon).", "r²SCAN single point with band energies (22 atoms, 6×6×6 k-mesh, bands at 29 k-points, spin-polarised): 57 s on 16 vCPUs (Intel Xeon).", "r²SCAN single point with density of states (22 atoms, 4×4×4 k-mesh, 8×8×8 k-mesh for the density of states, spin-polarised): 27 s on 16 vCPUs (Intel Xeon).", "r²SCAN+SOC single point with density of states (22 atoms, 4×4×4 k-mesh, 8×8×8 k-mesh for the density of states): 2.6 min on 16 vCPUs (Intel Xeon).", "Together these used 3.2 vCPU-hours."]}}